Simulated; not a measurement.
{"formula": "RbI", "space_group": "Fm-3m", "property": "Bader charges", "method": {"name": "r²SCAN+rVV10, with Bader's analysis of the density", "program": "our DFT code", "known_error": "In our tests on over 100 crystals, our DFT code's and VASP's mean charges of an element differed by 0.01 e in the median, and by about 0.3 e at most, in perchlorates, where our DFT code's match a calculation with all the electrons."}, "notes": ["A Bader charge is not an oxidation state: in a salt it's usually smaller, and in an alloy it also counts how the atoms share the space.", "Our own script averages the atoms' charges, and gives any maximum of the density on a bond between two like atoms of a non-metal or metalloid to those atoms.", "The values leave out spin–orbit coupling.", "The remaining notes are on the crystal's structure and ground state.", "The gap of a halide in r²SCAN+rVV10 is typically 25 to 35% too narrow, by our tests.", "With spin–orbit coupling a gap in r²SCAN+rVV10 is usually too narrow, so it needn't be nearer the real one than the gap without."], "values": {"mean_charges_e": {"Rb": 0.82, "I": -0.82}, "mean_basin_volumes_Å3": {"Rb": 30.8, "I": 64.5}}, "structure": {"cell": {"a": 7.302}, "sites": [["Rb", "4a", 0, 0, 0], ["I", "4b", 0.5, 0.5, 0.5]], "relaxed_in": "r²SCAN+rVV10", "starting_structure": "a measured one from the Crystallography Open Database"}, "ground_state": {"method": "r²SCAN+rVV10", "program": "our DFT code", "energy_above_hull_meV_per_atom": 0, "magnetic_order": "none"}, "notes_on_the_results": {"notes": ["The basins leave out 2% of the cell, where the density is under 0.001 electrons per bohr³."]}, "run_times": {"this_property": ["Our DFT code, r²SCAN+rVV10 single point with Bader charges (2 atoms, 7×7×7 k-mesh): 4 s on 4 vCPUs (AMD EPYC)."]}}